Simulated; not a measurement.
{"formula": "Ga1.25Co0.75O3", "space_group": "C2/m", "property": "random alloy", "of": {"alloy": "(Ga1-xCox)2O3", "x": 0.375}, "method": {"name": "r²SCAN on a special quasirandom cell of 60 atoms, at 0 K and without the entropy of mixing; the gap is HSE06's without spin–orbit coupling, from that cell's highest filled level to its lowest empty one", "program": "The DFT code, and icet 4.0 for the arrangement", "known_error": "In our tests on 44 magnetic insulators of 3d metals, HSE06 missed the measured gap, mostly an edge of absorption, by 0.7 eV on average, and was usually too wide."}, "notes": ["The gap is that of one small arrangement, whose outermost levels may lie on a few atoms, so it can differ in a larger cell.", "Without a U, r²SCAN's gap in a compound with moments on an open d shell can be several times too narrow, or missing.", "HSE06 can hold up the moments of an open d shell, and open a false gap in a compound that is really a metal, or make a real gap far too wide.", "r²SCAN can choose the wrong magnetic order for an end member, or give one to a crystal that really has none.", "The distances are means over each shared site's 4 or 6 nearest atoms.", "Co is spread evenly over 2 kinds of site, though real atoms may prefer one."], "structure": {"cell": {"a": 12.072, "b": 3.008, "c": 5.831, "beta": 104.3}, "sites": [[{"Ga": 0.625, "Co": 0.375}, "4i", 0.0949, 0, 0.3014], [{"Ga": 0.625, "Co": 0.375}, "4i", 0.3414, 0, 0.1786], ["O", "4i", 0.167, 0, 0.6169], ["O", "4i", 0.173, 0, 0.0597], ["O", "4i", 0.4957, 0, 0.7536]], "relaxed_in": "r²SCAN", "starting_structure": "one between the relaxed Ga2O3 and Co2O3, both begun in the structure of Ga2O3, which is a measured one from the Crystallography Open Database"}, "values": {"band_gap_eV": 2.97, "mixing_energy_meV_per_atom": 35.2, "interaction_parameter_eV_per_shared_site": 0.375, "formation_energy_eV_per_atom": -1.73, "net_spin_moment_μB_per_atom": null, "mean_sizes_of_spin_moments_in_atomic_spheres_μB": {"Co": 1.52, "O": 0.08}, "density_g_per_cm3": 5.81, "volume_Å3_per_atom": 10.26, "volume_above_vegards_law_percent": 0.9, "mean_nearest_neighbour_distances_Å": {"Ga–O": 1.94, "Co–O": 1.89}}, "ground_state": {"method": "r²SCAN", "program": "dft", "energy_above_hull_meV_per_atom": 71}, "notes_on_the_results": {"notes": ["Among measured and predicted phases the hull is of Ga2O3 (C2/m) and Co2O3 (R-3c), and lies 36 meV per atom below the end members in this structure, from which the mixing energy is taken.", "The cell's spins were started in the antiferromagnetic order that was found for Co2O3. No other start was tried, so a lower state may exist, and a real alloy's spins may be disordered. The mixing energy is taken from each end member's own lowest state, which for Ga2O3 has no moments.", "The cell's net moment of 0.07 μB per atom doesn't count as a value, since it depends on how this one arrangement shares the atoms between the two directions of spin.", "The structure is the supercell's average, in Ga2O3's symmetry, and the atoms lie up to 0.09 Å from its sites. A learned potential took the relaxation's first steps, and DFT finished it.", "The formation energy is relative to α-Ga, ferromagnetic fcc Co (lower in r²SCAN than its usual form) and O₂ molecules."]}, "run_times": {"this_property": ["r²SCAN single point, 2 runs (10 atoms): 12 s (405 k-points) and 21 s (96 k-points, spin-polarised) on 4 vCPUs (Intel Xeon).", "r²SCAN relaxation (10 atoms, 96 k-points, 6 steps): 25 s on 4 vCPUs (Intel Xeon).", "r²SCAN single point with band energies, 3 runs (10 atoms, 96 k-points): from 13 s (bands at 34 k-points) to 35 s (bands at 179 k-points) on 4 vCPUs (Intel Xeon), summing to 63 s.", "The learned potential PET-OMat, first guess at the structure, which DFT may not use (10 atoms): 10 s on 4 vCPUs (AMD EPYC).", "r²SCAN single point, 14 runs (10 atoms): from 6 s (200 k-points, light settings) to 32 s (200 k-points, spin-polarised, light settings) on 4 vCPUs (Intel Xeon), summing to 4.3 min.", "r²SCAN single point, 25 runs (spin-polarised): from 6 s (20 atoms, 100 k-points, light settings) to 6.8 min (60 atoms, 72 k-points) on 16 vCPUs, summing to 12 min.", "r²SCAN relaxation, 5 runs (spin-polarised): from 17 s (20 atoms, 96 k-points, 7 steps) to 2.5 min (60 atoms, 36 k-points, 5 steps) on 16 vCPUs, summing to 4.2 min.", "r²SCAN single point with band energies, 5 runs (spin-polarised): from 18 s (20 atoms, 240 k-points, bands at 15 k-points) to 11 min (60 atoms, 72 k-points, bands at 155 k-points) on 16 vCPUs, summing to 22 min.", "The learned potential PET-OMat, relaxations of the shaken end members, with the choice of their supercell (60 atoms): 40 s on 4 vCPUs (Intel Xeon).", "icet and the learned potential PET-OMat, search for a special quasirandom structure, and its relaxation to start DFT from (60 atoms): 39 s on 4 vCPUs (Intel Xeon).", "HSE06 single point with band energies (60 atoms, 12 k-points, bands at 1 k-point, spin-polarised): 5.0 min on 32 vCPUs (Intel Xeon).", "Together these used 13 vCPU-hours.", "Its runs, timed or not, include those on its pure end members."]}}